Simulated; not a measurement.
{"material": "MoSeS on MoTeSe", "family": "stacked monolayers of transition-metal dichalcogenides", "design": {"first": "MoTeSe", "second": "MoSeS"}, "what": "The band offsets of one monolayer on another. The barrier for an electron is the second sheet's conduction edge less the first's, and for a hole the first's valence edge less the second's. Where a sheet's two faces are of different elements, the one named last faces the other sheet. A polar sheet's free structure may be given either way up. No sheet's stability was tested. Structures are Cartesian, in Å.", "method": "Each free sheet is relaxed in r²SCAN+rVV10 within its structure type, after a rough relaxation in PBEsol. Its band edges against the vacuum are HSE06's, with r²SCAN's shift by spin–orbit coupling. A slightly strained common cell, relaxed in r²SCAN+rVV10, adds the dipole that joining makes. It stands for a twisted or incommensurate stack, on which the spacing and binding depend. The sheets' mixing of states and screening of each other are left out, as are excitons, and an alloy is one ordered cell. All is in VASP, without spin polarisation.", "check_against_measurements": {"summary": "Five measured barriers for electrons, all between dichalcogenides of Mo, W or Pt, were missed by 0.07 eV on average, and the difference between two that share a sheet by 0.13 eV, against 0.29 for predicting no change. Three are differences of excitons' energies that neglect their binding, so are probably too small (Baranowski 2017, Catanzaro 2023, Zhao 2024), one is converted from a valence offset (Li 2021, with Goryca 2019's gaps), and the only one from tunnelling spectra was missed by 0.26 eV (Zhang 2025). No polar sheet, no sheet of Zr, Hf or Pd, and no gap or binding energy was checked.", "properties": {"barrier for electrons": {"bar": "missed, with only five measured junctions and four independent changes, where it asks for six of each (their error in a change was 0.13 eV, against 0.29 for predicting none)", "least_change_taken_as_resolved": "0.3 eV"}}, "failed": {"barrier for holes": "an error in a change of 1.12 eV, against a bar of 0.35 and 1.07 for predicting no change, mostly through three doubtful measurements among nine"}}, "caution": "Some of these results are doubtful; see the notes after them.", "first": {"name": "MoTeSe", "formula": "MoTeSe", "structure_type": "trigonal prisms, like MoS₂", "edges_against_the_facing_vacuum_eV": {"r2SCAN": {"valence": -5.721, "conduction": -4.343}, "HSE06": {"valence": -5.924, "conduction": -4.208}, "HSE06_with_spin_orbit_shift": {"valence": -5.808, "conduction": -4.215}}, "edges_in_this_cell's_zone": ["K", "K"], "gap_eV": 1.592, "least_direct_gap_eV": 1.592, "vacuum_rise_from_far_to_facing_side_eV": 0.82, "before_relaxing": {"symbols": ["Se", "Mo", "Te"], "cell": [[3.3536, 0.0, 0.0], [-1.6768, 2.904303, 0.0], [0.0, 0.0, 17.613473]], "positions": [[-0.0, 1.936202, 7.0], [0.0, 0.0, 8.674731], [-0.0, 1.936202, 10.613473]]}, "relaxed": {"symbols": ["Se", "Mo", "Te"], "cell": [[3.423682, 0.0, 0.0], [-1.711841, 2.964995, 0.0], [0.0, 0.0, 17.458476]], "positions": [[-0.0, 1.976664, 7.0], [-0.0, 0.0, 8.606471], [-0.0, 1.976664, 10.458476]]}}, "second": {"name": "MoSeS", "formula": "MoSeS", "structure_type": "trigonal prisms, like MoS₂", "edges_against_the_facing_vacuum_eV": {"r2SCAN": {"valence": -6.197, "conduction": -4.538}, "HSE06": {"valence": -6.444, "conduction": -4.41}, "HSE06_with_spin_orbit_shift": {"valence": -6.354, "conduction": -4.416}}, "edges_in_this_cell's_zone": ["K", "K"], "gap_eV": 1.938, "least_direct_gap_eV": 1.938, "vacuum_rise_from_far_to_facing_side_eV": 0.748, "before_relaxing": {"symbols": ["S", "Mo", "Se"], "cell": [[3.1571, 0.0, 0.0], [-1.57855, 2.734129, 0.0], [0.0, 0.0, 17.374148]], "positions": [[-0.0, 1.822753, 7.0], [0.0, 0.0, 8.576602], [-0.0, 1.822753, 10.374148]]}, "relaxed": {"symbols": ["S", "Mo", "Se"], "cell": [[3.239897, 0.0, 0.0], [-1.619949, 2.805833, 0.0], [0.0, 0.0, 17.215508]], "positions": [[-0.0, 1.870555, 7.0], [-0.0, 0.0, 8.522285], [-0.0, 1.870555, 10.215508]]}}, "alignment": "type II, with electrons in MoSeS and holes in MoTeSe, 1.44 eV apart", "barriers_from_first_into_second_eV": {"electron": -0.15, "hole": 0.496}, "stack": {"principal_strains": [[-0.0075, -0.0075], [0.0077, 0.0077]], "spacing_A": 3.417, "rigid_binding_meV_per_A2": 17.47, "rise_of_second_sheet_by_the_dipole_eV": 0.05, "before_relaxing": {"symbols": ["Se", "Mo", "Te", "Se", "Mo", "Te", "Se", "Mo", "Te", "Se", "Mo", "Te", "Se", "Mo", "Te", "Se", "Mo", "Te", "Se", "Mo", "Te", "Se", "Mo", "Te", "Se", "Mo", "Te", "Se", "Mo", "Te", "Se", "Mo", "Te", "Se", "Mo", "Te", "S", "Mo", "Se", "S", "Mo", "Se", "S", "Mo", "Se", "S", "Mo", "Se", "S", "Mo", "Se", "S", "Mo", "Se", "S", "Mo", "Se", "S", "Mo", "Se", "S", "Mo", "Se", "S", "Mo", "Se", "S", "Mo", "Se", "S", "Mo", "Se", "S", "Mo", "Se"], "cell": [[11.771135, 0.0, 0.0], [-5.885567, 10.194104, 0.0], [0.0, 0.0, 24.012984]], "positions": [[-0.980927, 8.495086, 10.458476], [-2.942784, 8.495086, 8.852005], [-0.980927, 8.495086, 7.0], [-0.980927, 5.097052, 10.458476], [-2.942784, 5.097052, 8.852005], [-0.980927, 5.097052, 7.0], [1.961856, 6.796069, 10.458476], [-0.0, 6.796069, 8.852005], [1.961856, 6.796069, 7.0], [4.90464, 8.495086, 10.458476], [2.942784, 8.495086, 8.852005], [4.90464, 8.495086, 7.0], [1.961856, 3.398035, 10.458476], [-0.0, 3.398035, 8.852005], [1.961856, 3.398035, 7.0], [4.90464, 5.097052, 10.458476], [2.942784, 5.097052, 8.852005], [4.90464, 5.097052, 7.0], [-3.923711, 6.796069, 10.458476], [5.885567, 6.796069, 8.852005], [-3.923711, 6.796069, 7.0], [1.961856, 0.0, 10.458476], [0.0, 0.0, 8.852005], [1.961856, 0.0, 7.0], [4.90464, 1.699017, 10.458476], [2.942784, 1.699017, 8.852005], [4.90464, 1.699017, 7.0], [7.847424, 3.398035, 10.458476], [5.885567, 3.398035, 8.852005], [7.847424, 3.398035, 7.0], [7.847424, 0.0, 10.458476], [5.885567, 0.0, 8.852005], [7.847424, 0.0, 7.0], [-0.980927, 1.699017, 10.458476], [8.828351, 1.699017, 8.852005], [-0.980927, 1.699017, 7.0], [8.459247, 1.21555, 13.797476], [9.817455, 2.522485, 15.319761], [8.459247, 1.21555, 17.012984], [6.195567, 3.568035, 13.797476], [7.553775, 4.874971, 15.319761], [6.195567, 3.568035, 17.012984], [5.290095, 0.431388, 13.797476], [6.648303, 1.738324, 15.319761], [5.290095, 0.431388, 17.012984], [3.931887, 5.92052, 13.797476], [5.290095, 7.227456, 15.319761], [3.931887, 5.92052, 17.012984], [3.026416, 2.783873, 13.797476], [4.384623, 4.090809, 15.319761], [3.026416, 2.783873, 17.012984], [-3.764624, 9.841329, 13.797476], [3.479152, 0.954162, 15.319761], [-3.764624, 9.841329, 17.012984], [1.668208, 8.273006, 13.797476], [3.026416, 9.579942, 15.319761], [1.668208, 8.273006, 17.012984], [0.762736, 5.136359, 13.797476], [2.120944, 6.443294, 15.319761], [0.762736, 5.136359, 17.012984], [-0.142736, 1.999711, 13.797476], [1.215472, 3.306647, 15.319761], [-0.142736, 1.999711, 17.012984], [4.837359, 9.057168, 13.797476], [0.31, 0.17, 15.319761], [4.837359, 9.057168, 17.012984], [-1.500944, 7.488844, 13.797476], [-0.142736, 8.79578, 15.319761], [-1.500944, 7.488844, 17.012984], [9.364719, 4.352197, 13.797476], [-1.048208, 5.659133, 15.319761], [9.364719, 4.352197, 17.012984], [7.101039, 6.704682, 13.797476], [-3.311888, 8.011618, 15.319761], [7.101039, 6.704682, 17.012984]]}, "relaxed": {"symbols": ["Se", "Mo", "Te", "Se", "Mo", "Te", "Se", "Mo", "Te", "Se", "Mo", "Te", "Se", "Mo", "Te", "Se", "Mo", "Te", "Se", "Mo", "Te", "Se", "Mo", "Te", "Se", "Mo", "Te", "Se", "Mo", "Te", "Se", "Mo", "Te", "Se", "Mo", "Te", "S", "Mo", "Se", "S", "Mo", "Se", "S", "Mo", "Se", "S", "Mo", "Se", "S", "Mo", "Se", "S", "Mo", "Se", "S", "Mo", "Se", "S", "Mo", "Se", "S", "Mo", "Se", "S", "Mo", "Se", "S", "Mo", "Se", "S", "Mo", "Se", "S", "Mo", "Se"], "cell": [[11.771135, 0.0, 0.0], [-5.885567, 10.194104, 0.0], [0.0, 0.0, 24.093552]], "positions": [[-0.978475, 8.499161, 10.477407], [-2.941721, 8.495552, 8.861259], [-0.98118, 8.494852, 7.000499], [-0.98111, 5.097924, 10.480134], [8.829392, 5.096141, 8.86188], [-0.980652, 5.097027, 7.000685], [1.962573, 6.794095, 10.480189], [0.000278, 6.796068, 8.863413], [1.961772, 6.796281, 7.000721], [4.905174, 8.490711, 10.471101], [2.941722, 8.494251, 8.862239], [4.90462, 8.494925, 7.000114], [1.958903, 3.399571, 10.478233], [-0.000589, 3.398302, 8.862716], [1.961754, 3.397816, 7.00056], [4.907125, 5.094293, 10.478454], [2.942987, 5.097166, 8.862867], [4.904872, 5.097227, 7.000497], [-3.918811, 6.796113, 10.4733], [5.886485, 6.79486, 8.861255], [-3.92382, 6.796386, 7.000212], [1.960617, 0.003291, 10.469378], [-0.000953, -7.3e-05, 8.860576], [1.961999, -7.3e-05, 7.0], [4.90455, 1.701985, 10.479025], [2.942889, 1.700805, 8.861487], [4.904411, 1.699166, 7.000458], [7.847687, 3.397152, 10.48036], [5.886215, 3.398119, 8.861724], [7.847415, 3.397872, 7.000516], [7.845906, -0.001412, 10.479026], [5.885315, 0.000845, 8.861785], [7.847676, -0.000106, 7.000498], [-0.986151, 1.697549, 10.474838], [8.82712, 1.698419, 8.861601], [-0.980886, 1.699099, 7.000307], [8.461095, 1.217224, 13.890804], [9.817815, 2.522757, 15.407236], [8.459201, 1.215409, 17.092231], [6.193078, 3.568101, 13.888876], [7.553264, 4.874095, 15.407004], [6.195469, 3.567904, 17.091393], [5.29232, 0.427124, 13.891154], [6.648481, 1.738293, 15.40619], [5.289875, 0.431507, 17.092393], [3.928077, 5.92357, 13.892015], [5.288716, 7.227946, 15.409454], [3.932113, 5.920721, 17.092816], [3.029448, 2.783673, 13.892007], [4.38488, 4.091433, 15.407042], [3.026889, 2.784082, 17.092384], [-3.763276, 9.837331, 13.900676], [3.480308, 0.953866, 15.40807], [-3.764822, 9.841174, 17.093218], [1.667395, 8.274358, 13.890864], [3.025345, 9.581087, 15.408388], [1.668497, 8.272849, 17.092547], [0.764005, 5.137285, 13.890021], [2.120419, 6.444009, 15.407827], [0.763165, 5.136675, 17.092529], [-0.13849, 2.001744, 13.896218], [1.217014, 3.307244, 15.408103], [-0.142429, 1.999302, 17.092519], [4.83536, 9.060989, 13.900364], [0.3105, 0.170583, 15.409897], [4.837456, 9.057271, 17.093552], [-1.501895, 7.484694, 13.893461], [-0.143073, 8.795012, 15.407847], [-1.501017, 7.488812, 17.093093], [-2.405962, 4.352833, 13.888989], [-1.04806, 5.658086, 15.407783], [-2.406367, 4.351845, 17.092043], [7.094811, 6.70454, 13.897742], [-3.312107, 8.010035, 15.40949], [7.101126, 6.704672, 17.093006]]}}, "notes_on_the_results": {"warnings": ["One barrier is too near zero for this method to settle the type of alignment."]}, "run_times": ["r²SCAN+rVV10 relaxation of a free sheet in VASP, on 9×9 k-points (3 atoms): 276 s on 16 vCPUs (Intel Xeon).", "r²SCAN and HSE06 bands of a free sheet in VASP, on 18×18 k-points, 2 runs (3 atoms): 279 to 312 s each on 16 vCPUs (Intel Xeon).", "r²SCAN bands of a free sheet with spin–orbit coupling in VASP, on 36×36 k-points, 2 runs (3 atoms): 416 to 435 s each on 16 vCPUs (Intel Xeon).", "r²SCAN+rVV10 relaxation of a free sheet in VASP, on 10×10 k-points (3 atoms): 259 s on 16 vCPUs (AMD EPYC).", "r²SCAN+rVV10 search for the stack's spacing in VASP, on 2×2 k-points (75 atoms): 1,005 s on 60 vCPUs (Intel Xeon).", "r²SCAN+rVV10 relaxation of the stack in VASP, on 2×2 k-points (75 atoms): 682 s on 60 vCPUs (Intel Xeon).", "r²SCAN+rVV10 energy and dipole of the stack in VASP, on 2×2 k-points (75 atoms): 840 s on 60 vCPUs (Intel Xeon).", "r²SCAN+rVV10 energy and dipole of the stack's lower sheet in VASP, on 2×2 k-points (36 atoms): 254 s on 60 vCPUs (Intel Xeon).", "r²SCAN+rVV10 energy and dipole of the stack's upper sheet in VASP, on 2×2 k-points (39 atoms): 418 s on 60 vCPUs (AMD EPYC)."]}